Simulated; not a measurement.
{"formula": "NaTlCo2Cl8", "space_group": "P-1", "property": "band gap", "method": {"name": "HSE06, without phonons or spin–orbit coupling, but for the values that name the coupling", "program": "dft", "known_error": "In our tests on 44 magnetic insulators of 3d metals, HSE06 missed the measured gap, mostly an edge of absorption, by 0.7 eV on average, and was usually too wide."}, "notes": ["Whether the gap is direct is judged in the zone of the magnetic cell, which is twice as large as the crystal's primitive cell and folds its bands.", "That is with the moments along c, and is only an estimate, since a magnet's band edges may be other states in the two methods.", "The remaining notes are on the crystal's structure and ground state.", "r²SCAN+U+rVV10 can choose the wrong magnetic order, or give one to a crystal that really has none.", "With a U, an order of the d orbitals can distort a crystal far more than it really does."], "values": {"band_gap_eV": 2.33, "gap_type": "indirect, but nearly direct", "least_direct_gap_eV": 2.36, "band_gap_with_spin_orbit_eV": 2.32, "sizes_of_the_largest_moments_within_atomic_spheres_μB": {"Co": 2.92, "Cl": 0.18}}, "structure": {"cell": {"a": 6.268, "b": 6.282, "c": 9.553, "alpha": 71.22, "beta": 89.71, "gamma": 61.43}, "sites": [["Na", "1a", 0, 0, 0], ["Tl", "1f", 0.5, 0, 0.5], ["Co", "2i", 0.2502, 0.5022, 0.7425], ["Cl", "2i", 0.0662, 0.2343, 0.1846], ["Cl", "2i", 0.1659, 0.676, 0.499], ["Cl", "2i", 0.3064, 0.1097, 0.8154], ["Cl", "2i", 0.4061, 0.5316, 0.1788]], "relaxed_in": "r²SCAN+U+rVV10 (U = 2.3 eV on Co)", "starting_structure": "a calculated one from the Alexandria database"}, "ground_state": {"method": "r²SCAN+U+rVV10", "program": "dft", "energy_above_hull_meV_per_atom": 163, "band_gap_eV": 1.33, "band_gap_with_spin_orbit_eV": 1.32, "magnetic_order": "antiferromagnetic"}, "notes_on_the_results": {"notes": ["The gap with spin–orbit coupling is HSE06's, less the 0.01 eV that the coupling takes from the gap in r²SCAN+U+rVV10 on this structure.", "The remaining notes are on the crystal's structure and ground state.", "The crystal's relaxation began in space group R-3 with 12 atoms in the primitive cell, and didn't keep that symmetry."]}, "run_times": {"this_property": ["HSE06 single point with band energies (24 atoms, 18 k-points, bands at 8 k-points, spin-polarised): 46 s on 32 vCPUs (AMD EPYC)."]}}